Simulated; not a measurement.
{"formula": "Mg30NiMnO32", "space_group": "P4/mmm", "property": "effective masses", "method": {"name": "r²SCAN+U without spin–orbit coupling or phonons, as the bare bands' conductivity masses, averaged over each edge's carriers at 300 K", "program": "The DFT code and BoltzTraP2 26.3.1"}, "notes": ["A carrier's mass is the harmonic mean over directions.", "The distance to the next band is the least at one k-point, among the states within 0.1 eV of the edge.", "A density-of-states mass is that of one band with both spins which would hold as many carriers.", "The moments are held in their order, which a real crystal may have lost at 300 K. Another order, even of nearly the same energy, can halve or double a heavy mass.", "Values are capped at 50 mₑ. A heavier mass is only rough, and the interpolation's noise can make it far too light.", "The calculated cell is nearly 32 copies of a smaller one. That folds the bands, so the next band can be the same one, brought from another wavevector.", "These masses can depend strongly on the U, and with the same U two codes differed by a quarter in one of our tests. Real carriers in such a crystal may hop as small polarons, which are left out.", "The remaining notes are on the crystal's structure and ground state.", "In our tests on oxides, the gap in r²SCAN with a U missed measured ones by 0.5 eV on average, and was about as often too wide as too narrow.", "r²SCAN+U can choose the wrong magnetic order, or give one to a crystal that really has none."], "caution": "Some of these results are doubtful; see the notes after them.", "structure": {"cell": {"a": 8.425, "c": 8.425}, "sites": [["Mg", "1a", 0, 0, 0], ["Mg", "1c", 0.5, 0.5, 0], ["Mg", "2e", 0, 0.5, 0.5], ["Mg", "2f", 0, 0.5, 0], ["Mg", "4j", 0.2498, 0.2498, 0], ["Mg", "4k", 0.2485, 0.2485, 0.5], ["Mg", "8s", 0.2494, 0, 0.2505], ["Mg", "8t", 0.2489, 0.5, 0.2491], ["Ni", "1b", 0, 0, 0.5], ["Mn", "1d", 0.5, 0.5, 0.5], ["O", "2g", 0, 0, 0.2486], ["O", "2h", 0.5, 0.5, 0.2434], ["O", "4i", 0, 0.5, 0.2493], ["O", "4l", 0.2496, 0, 0], ["O", "4m", 0.2503, 0, 0.5], ["O", "4n", 0.2491, 0.5, 0], ["O", "4o", 0.2433, 0.5, 0.5], ["O", "8r", 0.25, 0.25, 0.2504]], "relaxed_in": "r²SCAN+U (U = 2.4 eV on Ni and 1.7 eV on Mn)", "starting_structure": "a calculated one from the Materials Project"}, "values": {"electron_mass_mₑ": "over 50", "electron_masses_by_direction_mₑ": {"in the ab plane": "over 50", "along c": "over 50"}, "electron_density_of_states_mass_mₑ": 14, "effective_density_of_conduction_states_at_300_K_per_cm3": 1.3e+21, "distance_to_the_next_conduction_band_of_its_spin_eV": 0.01, "distance_to_the_conduction_bottom_of_the_other_spin_eV": 0.77, "hole_mass_mₑ": 22, "hole_masses_by_direction_mₑ": {"in the ab plane": 21, "along c": 24}, "hole_density_of_states_mass_mₑ": 10, "effective_density_of_valence_states_at_300_K_per_cm3": 7.9e+20, "distance_to_the_next_valence_band_of_its_spin_eV": 0.0, "distance_to_the_valence_top_of_the_other_spin_eV": 1.45}, "ground_state": {"method": "r²SCAN+U", "program": "dft", "energy_above_hull_meV_per_atom": 5, "magnetic_order": "ferrimagnetic", "kind_of_order_is_decided_in_this_method": false}, "notes_on_the_results": {"notes": ["Electrons: 120 mₑ in the ab plane and 51 along c, with a harmonic mean of 83. Their density-of-states mass, that of one band with both spins which would hold as many carriers as all their valleys do, is 13.9 mₑ. At the edge's own wavevector, the next band of its spin lies 0.06 eV higher. Among the states within 0.1 eV of the edge, that vertical distance falls to about 0.01 eV. The other spin's edge lies about 0.77 eV higher.", "The remaining notes are on the crystal's structure and ground state.", "The lowest calculated mixture of competing phases rests on the fitted energy of Ni, with which that metal's compounds are usually off by 0.1 eV for each of its atoms, and seldom by over 0.3. Alloys and other metal-rich compounds of Ni are left out in r²SCAN+U, and one of them might lower the mixture.", "The magnetic order is undecided, since the lowest states are too close to rank with confidence."], "on_the_method": {"known_error": "We have no test on magnets or on bands as narrow as its electrons' and holes', whose masses depend strongly on the functional and the U, and whose real carriers often hop as small polarons."}}, "run_times": {"this_property": ["r²SCAN+U single point with band energies, 6 runs (64 atoms, 150 k-points, spin-polarised): from 36 s (bands at 18 k-points) to 5.7 min (bands at 160 k-points) on 16 vCPUs, summing to 23 min.", "BoltzTraP2, band interpolation and Boltzmann transport (64 atoms, 4 bands, 35 irreducible k-points): 2 s on 4 vCPUs (Intel Xeon).", "Together these used 6.1 vCPU-hours."]}}